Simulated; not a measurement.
{"title": "On amorphous HfOF₂, BCl₃ hands one Cl to one Hf atom, and leaves with one of the surface's halogen atoms", "sort": "barrier of a ligand exchange", "process": "A model of a step in thermal atomic layer etching. Materials and reagents are varied systematically, so this pair needn't be a known or workable etch.", "equation": "F* + BCl₃ → Cl* + BFCl₂", "notation": "A star marks what is bound to the surface. Each gas is the one written molecule, though some would condense or form dimers, as those of Al and Ga do strongly.", "surface": "amorphous HfOF₂. The reacting atom is one of the top Hf atoms, chosen for its bonds to F. It starts with 6 F as neighbours, of which 1 F is terminal. Only paths that hand the ligand to that atom were searched. A deeper search found a form 0.24 eV lower in r²SCAN+rVV10, from which no path was sought.", "series": [{"series": "On fluorides and fluorinated surfaces, BCl₃ hands one Cl to a metal atom, and leaves with one of the surface's halogen atoms", "what_changes": "the surface", "here": "amorphous HfOF₂"}, {"series": "On amorphous HfOF₂, a reagent hands one Cl to one Hf atom, and leaves with one of the surface's halogen atoms", "what_changes": "the reagent", "here": "BCl₃"}, {"series": "On amorphous HfOF₂, MCl₃ hands one Cl to one Hf atom, and leaves with one of the surface's halogen atoms", "what_changes": "the central atom M", "here": "B"}, {"series": "On amorphous HfOF₂, BL₃ hands one L to one Hf atom, and leaves with one of the surface's halogen atoms", "what_changes": "the ligand L", "here": "Cl"}], "method": {"slab": "The slab is the lowest of 16 melts that were quenched within about 25 ps by the learned potential PET-MAD with D3(BJ). Both its sides were relaxed in r²SCAN+rVV10 before its lowest atoms were held. For this record DFT relaxed all but the 36 held atoms of the slab's 104 (Hf₂₆O₂₆F₅₂), in a periodic cell of 11.80 by 11.80 Å at 90° (1.39 nm²) that is 27.5 Å high.", "dft": "Plane-wave PAW DFT, with a cutoff of 570 eV (around which the plane waves fade out), the Γ point alone, Gaussian smearing of 0.02 eV and a dipole correction. Each gas is one molecule in a box, at the same cutoff. Structures were converged on r²SCAN+rVV10's own forces, to 0.03 eV/Å unless a doubt says otherwise, by our optimiser, in which a learned potential only chooses the next point. Each energy is then a single point with a search for lower electronic states, magnetic ones included. The values in HSE06-D3(BJ), rev-vdW-DF2, RPBE and ωB97M-V are such single points on r²SCAN+rVV10's structures, and not those methods' own minima or saddles. RPBE has no dispersion term, so can put a state that dispersion binds, as it does a large adsorbed molecule, far too high.", "search": "Paths were searched with the potential PET-MAD (PET-MAD-S 1.6, learned from r²SCAN without spin), with D3(BJ) added. From 45 choices of reacting atoms it relaxed 267 poses with the bonds half made, tried to climb from 37 of them to saddles, and drove the bonds from 20 other starts, and found 52 paths, repeats included. The choices were of these sorts: B goes to a terminal F of the same Hf atom; B goes to a bridging F of the same Hf atom; B goes to a terminal F that isn't bonded to that Hf atom; B goes to a bridging F that isn't bonded to that Hf atom. 7 of the lowest paths were then tried in DFT. Each saddle has a negative curvature in DFT, and was followed down on both sides. A lower path, or another reaction altogether, may exist. Any barrier between the gas and the path's start wasn't searched for in DFT. Where a path's products lie above its saddle, it was ranked mostly by their energy in the potential. The chosen path began with the reagent's centre already on the anion, so DFT also sought the way there, by drawing that bond apart. The given path starts with the steps that it found. The potential also searched for deeper bound states, from about 30 starts in which the ligand had already passed.", "zero_point_terms": "They are harmonic, from the vibrations of 11 atoms at and around the reacting bonds, with all the others held.", "warnings": "The optimiser's points go through the program's interface for dynamics, which can warn of a trajectory's energy whenever the search jumps to an unrelated structure. A real change of electronic state at a given structure shows against its single point, and is then listed as a doubt."}, "known_errors": ["This sort missed our check against the temperatures at which chlorosilanes begin to exchange Cl for F on fluoride powders, which tests only an order. Over 14 cases, the path's highest point over the free reagent in r²SCAN+rVV10 put 16 of 22 like pairs (73%) in the measured order, where the mark was 75% and chance gives 50%. No other reagent or sort of surface was tested. Si(CH₃)₄, which doesn't react, lay above SiCl₄ on 5 of the 5 fluorides that have both values, where the mark was 5 of 6. No single step's measured barrier was found.", "A search with twice the effort and another seed led DFT to a highest saddle or a product over 0.1 eV lower in 8 of 28 repeated cases (by up to 1.19 eV), and to another sort of outcome in 3. On bare oxides alone, it found a lower one in 4 of 7. A finer k-mesh changed 14 cases' energies by 0.003 eV on average (0.4% of their mean size), and by at most 0.01.", "Molecules and crystals passed our check of the changes between like cases, against measured or tabulated enthalpies, which include the vibrations that these energies lack. r²SCAN+rVV10's mean errors, with their shares of the enthalpies' mean size, were 0.17 eV (5%) for 19 sublimations of halides, 0.10 eV (9%) for 13 gaseous dimers and adducts, 0.31 eV (33%) for 9 gas reactions that each exchange two to four F for Cl (half of it from InF₃ alone) and 0.33 eV (35%) for 4 reactions that form gaseous acetylacetonates. In the first two groups its values mostly lie above the enthalpies. On r²SCAN+rVV10's structures the four shares were 4, 8, 50 and 52% in HSE06-D3(BJ); 11, 10, 39 and 46% in rev-vdW-DF2; 43, 42, 41 and 53% in RPBE; 4, 5, 35 and 24% in ωB97M-V.", "Energies are electronic ones, extrapolated to no smearing, with no zero-point, thermal or entropy terms and no spin–orbit coupling. They hold for this slab and coverage, and the slab's size wasn't varied for this case."], "doubts": ["An amorphous surface has many unlike sites, and this is one site of one small model.", "Some of these results are doubtful; see the notes after them."], "reacting_bonds": {"site_and_mechanism": "B goes to a terminal F of the same Hf atom", "bonds_to_form": ["Cl107–Hf59", "B105–F48"], "bonds_to_break": ["B105–Cl107"], "bonds_free_to_break_or_stay": ["F48–Hf59"]}, "outcome": "Two saddles were found on the path. Off this path, a larger rise is the leaving molecule's desorption (with any later settling of the surface), after the exchange, from the most strongly bound state that a separate search found.", "values": [{"quantity": "barrier", "definition": "The energy of saddle 1 less that of the adsorbed complex. It's the path's largest rise from a minimum to a later saddle. The path itself starts 0.33 eV above the latter, and no barrier between those two was calculated.", "eV": {"r²SCAN+rVV10": 0.54, "HSE06-D3(BJ)": 0.6, "rev-vdW-DF2": 0.42, "RPBE": -0.02, "ωB97M-V": 0.55}, "agreement": "The slab's 4 methods with dispersion span 0.18 eV, or 33% of r²SCAN+rVV10's value.", "zero_point_term_to_add_eV": {"r²SCAN+rVV10": -0.02}}, {"quantity": "saddle's energy from the gas", "definition": "The energy of saddle 1 less that of the reactants apart. It's negative where the saddle lies below the gas's level.", "eV": {"r²SCAN+rVV10": -0.15, "HSE06-D3(BJ)": -0.11, "rev-vdW-DF2": -0.01, "RPBE": 0.62, "ωB97M-V": -0.17}, "agreement": "The slab's 4 methods with dispersion agree on the sign, and span 0.16 eV, or 107% of r²SCAN+rVV10's value. RPBE, without dispersion, has the opposite sign to r²SCAN+rVV10.", "zero_point_term_to_add_eV": {"r²SCAN+rVV10": 0.01}}, {"quantity": "reverse barrier", "definition": "The energy of saddle 1 less that of the path's end. It's the largest such rise on the way back from the path's end.", "eV": {"r²SCAN+rVV10": 0.54, "HSE06-D3(BJ)": 0.62, "rev-vdW-DF2": 0.53, "RPBE": 0.64, "ωB97M-V": 0.54}, "agreement": "The slab's 4 methods with dispersion span 0.09 eV, or 17% of r²SCAN+rVV10's value.", "zero_point_term_to_add_eV": {"r²SCAN+rVV10": -0.02}}, {"quantity": "largest rise", "definition": "Each method's own largest rise from one state to a later one, between the reactants and the products, among the path's states that it calculated. In r²SCAN+rVV10 it's from the adsorbed complex to saddle 1.", "eV": {"r²SCAN+rVV10": 0.54, "HSE06-D3(BJ)": 0.6, "rev-vdW-DF2": 0.42, "RPBE": 0.64, "ωB97M-V": 0.55}, "agreement": "The slab's 4 methods with dispersion span 0.18 eV, or 33% of r²SCAN+rVV10's value.", "zero_point_term_to_add_eV": {"r²SCAN+rVV10": -0.02}}, {"quantity": "adsorption energy", "definition": "The energy of the adsorbed complex less that of the reactants apart. It's negative where the gas binds. That state is a chemically bound adduct, with B105–F25 formed. Only places near the reacting sites were searched.", "eV": {"r²SCAN+rVV10": -0.69, "HSE06-D3(BJ)": -0.7, "rev-vdW-DF2": -0.42, "RPBE": 0.64, "ωB97M-V": -0.72}, "agreement": "The slab's 4 methods with dispersion agree on the sign, and span 0.30 eV, or 43% of r²SCAN+rVV10's value. RPBE, without dispersion, has the opposite sign to r²SCAN+rVV10.", "zero_point_term_to_add_eV": {"r²SCAN+rVV10": 0.03}}, {"quantity": "reaction energy", "definition": "The energy of the products apart less that of the reactants apart. It's negative where the step releases energy. The surface after was relaxed from this path's end, and may not be in its lowest form.", "eV": {"r²SCAN+rVV10": -0.34, "HSE06-D3(BJ)": -0.37, "rev-vdW-DF2": -0.29, "RPBE": -0.24, "ωB97M-V": -0.36}, "agreement": "The slab's 4 methods with dispersion agree on the sign, and span 0.08 eV, or 24% of r²SCAN+rVV10's value. RPBE, without dispersion, has the same sign as r²SCAN+rVV10.", "zero_point_term_to_add_eV": {"r²SCAN+rVV10": 0.02}}, {"quantity": "reaction energy before anything leaves", "definition": "The energy of the path's end less that of the reactants apart.", "eV": {"r²SCAN+rVV10": -0.7, "HSE06-D3(BJ)": -0.73, "rev-vdW-DF2": -0.54, "RPBE": -0.01, "ωB97M-V": -0.72}, "agreement": "The slab's 4 methods with dispersion agree on the sign, and span 0.19 eV, or 27% of r²SCAN+rVV10's value.", "zero_point_term_to_add_eV": {"r²SCAN+rVV10": 0.03}}, {"quantity": "desorption energy of what leaves", "definition": "The energy of the products apart less that of the path's end. It includes the surface's relaxation afterwards, and no barrier to it was searched for.", "eV": {"r²SCAN+rVV10": 0.36, "HSE06-D3(BJ)": 0.36, "rev-vdW-DF2": 0.25, "RPBE": -0.23, "ωB97M-V": 0.35}, "agreement": "The slab's 4 methods with dispersion agree on the sign, and span 0.11 eV, or 31% of r²SCAN+rVV10's value. RPBE, without dispersion, has the opposite sign to r²SCAN+rVV10.", "zero_point_term_to_add_eV": {"r²SCAN+rVV10": -0.02}}, {"quantity": "reaction energy once the surface has settled", "definition": "The same equation's energy, with the surface after in the lowest form that a separate search found for the ligand on that atom. It was relaxed by DFT, at a cutoff of 570 eV throughout, and no path to it was calculated. This record's doubts don't cover that form. It counts from the lower form of the starting surface, and not from the path's own. Any moves count from a rebuilt surface, 0.24 eV below the prepared one in r²SCAN+rVV10, in which the Hf atom has moved 2.1 Å and has 6 F and 1 O as neighbours. r²SCAN+rVV10 chose those forms, and in RPBE the path's own starting surface is lower, and in RPBE the path's own product is lower.", "eV": {"r²SCAN+rVV10": -0.36, "rev-vdW-DF2": -0.29, "RPBE": -0.23, "HSE06-D3(BJ)": -0.39, "ωB97M-V": -0.38}, "agreement": "The slab's 4 methods with dispersion agree on the sign, and span 0.10 eV, or 28% of r²SCAN+rVV10's value. RPBE, without dispersion, has the same sign as r²SCAN+rVV10."}, {"quantity": "energy of the deepest bound state that a separate search found", "definition": "From the reactants apart. The potential proposed it, and DFT relaxed it. The way into it wasn't calculated. In it the exchange is done, and the molecule that is to leave is still adsorbed. It has the bonds F13–B105 1.45, F48–B105 1.33, Hf53–Cl106 2.54, Hf59–Cl107 2.30, B105–Cl106 2.07 and B105–Cl108 1.77 Å.", "eV": {"r²SCAN+rVV10": -1.39, "HSE06-D3(BJ)": -1.36, "rev-vdW-DF2": -1.05, "RPBE": -0.02, "ωB97M-V": -1.4}, "agreement": "The slab's 4 methods with dispersion agree on the sign, and span 0.35 eV, or 25% of r²SCAN+rVV10's value."}, {"quantity": "rise from that state", "definition": "The energy of the leaving gas and the surface after the step, less that state's. It is the leaving molecule's desorption (with any later settling of the surface), after the exchange, from the most strongly bound state that a separate search found. It matters only if the molecule reaches that state. The other values count from the path's own states.", "eV": {"r²SCAN+rVV10": 1.05, "HSE06-D3(BJ)": 0.99, "rev-vdW-DF2": 0.76, "RPBE": -0.22, "ωB97M-V": 1.04}, "agreement": "The slab's 4 methods with dispersion span 0.29 eV, or 28% of r²SCAN+rVV10's value. RPBE, without dispersion, has the opposite sign to r²SCAN+rVV10."}], "rate_constants": {"about": "log₁₀ of rates in s⁻¹ over one saddle at one site, by harmonic transition-state theory. Each takes its method's energies, and r²SCAN+rVV10's quantum vibrations of the atoms that the zero-point terms cover, with those under 50 cm⁻¹ raised to that. The spread is that of the methods with dispersion. It isn't the whole error, since tunnelling, other paths, anharmonic motion and the other atoms' entropy are left out. None is given where a barrier is too low for the theory, or from a molecule that the method binds by under 3kT. They haven't been checked against measurements, and aren't rates of growth or etching.", "tables": [{"of": "From the gas over saddle 1. It's for a free site and an ideal gas at 1 Torr, and holds while adsorbed molecules mostly desorb again. None is given where they would mostly fill the site.", "rates": [{"celsius": 150, "log10_per_second": {"r²SCAN+rVV10": 2.1, "HSE06-D3(BJ)": 1.5, "rev-vdW-DF2": 0.3, "RPBE": -7.2, "ωB97M-V": 2.3}, "spread_in_decades": 2.0}, {"celsius": 250, "log10_per_second": {"r²SCAN+rVV10": 1.9, "HSE06-D3(BJ)": 1.4, "rev-vdW-DF2": 0.5, "RPBE": -5.6, "ωB97M-V": 2.1}, "spread_in_decades": 1.6}, {"celsius": 350, "log10_per_second": {"r²SCAN+rVV10": 1.8, "HSE06-D3(BJ)": 1.4, "rev-vdW-DF2": 0.6, "RPBE": -4.5, "ωB97M-V": 1.9}, "spread_in_decades": 1.3}]}, {"of": "From the adsorbed complex over saddle 1. The molecule can desorb instead, so this doesn't rank gases by how readily they react.", "rates": [{"celsius": 150, "log10_per_second": {"r²SCAN+rVV10": 6.4, "HSE06-D3(BJ)": 5.7, "rev-vdW-DF2": 7.8, "RPBE": null, "ωB97M-V": 6.3}, "spread_in_decades": 2.1}, {"celsius": 250, "log10_per_second": {"r²SCAN+rVV10": 7.6, "HSE06-D3(BJ)": 7.0, "rev-vdW-DF2": 8.8, "RPBE": null, "ωB97M-V": 7.5}, "spread_in_decades": 1.8}, {"celsius": 350, "log10_per_second": {"r²SCAN+rVV10": 8.4, "HSE06-D3(BJ)": 8.0, "rev-vdW-DF2": 9.4, "RPBE": null, "ωB97M-V": 8.4}, "spread_in_decades": 1.4}]}, {"of": "Backwards from the path's end over saddle 1. The molecule can desorb instead, so this doesn't rank gases by how readily they react.", "rates": [{"celsius": 150, "log10_per_second": {"r²SCAN+rVV10": 5.3, "HSE06-D3(BJ)": 4.4, "rev-vdW-DF2": 5.5, "RPBE": null, "ωB97M-V": 5.3}, "spread_in_decades": 1.1}, {"celsius": 250, "log10_per_second": {"r²SCAN+rVV10": 6.5, "HSE06-D3(BJ)": 5.8, "rev-vdW-DF2": 6.6, "RPBE": null, "ωB97M-V": 6.5}, "spread_in_decades": 0.8}, {"celsius": 350, "log10_per_second": {"r²SCAN+rVV10": 7.3, "HSE06-D3(BJ)": 6.7, "rev-vdW-DF2": 7.4, "RPBE": null, "ωB97M-V": 7.3}, "spread_in_decades": 0.7}]}]}, "states": {"about": "All of these are r²SCAN+rVV10's, unless a key names another method. An atom's number is its place in the cell, and a bonded neighbour is any atom within about 1.3 times the sum of the covalent radii, which at a saddle can be a mere contact. Energies count from the surface before the step, with any arriving gas far away. An imaginary wavenumber is from DFT's curvature along a direction that the optimiser's model gave, so its size is a lower limit. Stiff vibrations are the harmonic ones above 1300 cm⁻¹, of the atoms around the reacting bonds alone. A slab's gap and edges are those of the whole thin slab at its k-points, surface states and underside included, so they aren't the material's own. Where a molecule has no bound empty level, its LUMO is a state of its box. The dipole is the whole cell's, and is positive where its positive end is on top.", "in_order": [{"state": "the surface before the step", "is": "a minimum", "lengths_Å": {"F48–Hf59": 1.87}, "bonded_neighbours_Å": {"F48": "Hf59 1.87", "Hf59": "F48 1.87, F14 2.01, F25 2.02, F28 2.05, F40 2.07, F46 2.12"}, "bader_charges_e": {"F48": -0.66, "Hf59": 2.9}, "gap_eV": {"r²SCAN+rVV10": 5.26, "HSE06-D3(BJ)": 6.54}, "band_edges_from_the_vacuum_eV": {"r²SCAN+rVV10": {"highest_filled": -8.98, "lowest_empty": -3.72}, "HSE06-D3(BJ)": {"highest_filled": -9.8, "lowest_empty": -3.26}}, "dipole_e_Å": -0.28}, {"state": "the arriving gas", "is": "a molecule of BCl₃", "lengths_Å": {"B105–Cl107": 1.74}, "bonded_neighbours_Å": {"B105": "Cl106 1.74, Cl107 1.74, Cl108 1.74", "Cl107": "B105 1.74"}, "bader_charges_e": {"B105": 2.12, "Cl107": -0.71}, "homo_lumo_gap_eV": {"r²SCAN+rVV10": 5.6, "HSE06-D3(BJ)": 6.52}}, {"state": "the adsorbed complex", "is": "a minimum off the path, the lowest that was found with the gas whole, which may lie at another site", "energy_eV": -0.69, "lengths_Å": {"B105–Cl107": 1.76, "B105–F25": 1.48, "Cl106–Hf53": 2.71}, "bonded_neighbours_Å": {"F25": "B105 1.48, Hf59 2.20", "Hf53": "O90 1.98, O104 2.02, O89 2.11, O103 2.16, F13 2.10, Cl106 2.71, Cl108 2.85", "B105": "F25 1.48, Cl107 1.76, Cl108 1.87, Cl106 1.89", "Cl106": "B105 1.89, Hf53 2.71", "Cl107": "B105 1.76"}, "bader_charges_e": {"F25": -0.85, "Hf53": 2.71, "B105": 2.18, "Cl106": -0.68, "Cl107": -0.7, "sum over the atoms from the gas": 0.12}, "gap_eV": {"r²SCAN+rVV10": 5.07, "HSE06-D3(BJ)": 6.21}, "dipole_e_Å": -0.22, "other_bonds_since_the_reactants": "F13–Hf75, F25–B105, Hf53–Cl106 and Hf53–Cl108 formed, and F25–Hf56 parted"}, {"state": "the path's start", "is": "a minimum", "energy_eV": -0.36, "lengths_Å": {"Cl107–Hf59": 4.11, "B105–F48": 2.89, "B105–Cl107": 1.74, "F48–Hf59": 1.88}}, {"state": "saddle 1", "is": "a saddle", "energy_eV": -0.15, "lengths_Å": {"Cl107–Hf59": 2.75, "B105–F48": 2.0, "B105–Cl107": 1.85, "F48–Hf59": 1.96}, "angles_deg": {"B105–Cl107–Hf59": 86, "F48–Hf59–Cl107": 68, "Cl107–B105–F48": 90, "Hf59–F48–B105": 108}, "imaginary_wavenumber_per_cm": 185, "bonded_neighbours_Å": {"F48": "Hf59 1.96", "Hf59": "F48 1.96, F14 2.03, F25 2.04, F28 2.05, F40 2.08, F46 2.11, Cl107 2.75", "B105": "Cl108 1.73, Cl106 1.74, Cl107 1.85", "Cl107": "B105 1.85, Hf59 2.75"}, "bader_charges_e": {"F48": -0.71, "Hf59": 2.9, "B105": 2.13, "Cl107": -0.67}, "gap_eV": {"r²SCAN+rVV10": 5.04, "HSE06-D3(BJ)": 6.21}, "dipole_e_Å": -0.04}, {"state": "intermediate 1", "is": "a minimum", "energy_eV": -0.39, "lengths_Å": {"Cl107–Hf59": 2.52, "B105–F48": 1.48, "B105–Cl107": 2.04, "F48–Hf59": 2.17}}, {"state": "saddle 2", "is": "a saddle", "energy_eV": -0.33, "lengths_Å": {"Cl107–Hf59": 2.46, "B105–F48": 1.42, "B105–Cl107": 2.21, "F48–Hf59": 2.27}, "angles_deg": {"B105–Cl107–Hf59": 82, "F48–Hf59–Cl107": 68, "Cl107–B105–F48": 91, "Hf59–F48–B105": 109}, "imaginary_wavenumber_per_cm": 30, "bonded_neighbours_Å": {"F48": "B105 1.42, Hf59 2.27", "Hf59": "F14 2.02, F28 2.03, F25 2.04, F40 2.06, F46 2.08, F48 2.27, Cl107 2.46", "B105": "F48 1.42, Cl106 1.75, Cl108 1.77, Cl107 2.21", "Cl107": "B105 2.21, Hf59 2.46"}, "bader_charges_e": {"F48": -0.85, "Hf59": 2.87, "B105": 2.18, "Cl107": -0.57}, "gap_eV": {"r²SCAN+rVV10": 4.71, "HSE06-D3(BJ)": 5.83}, "dipole_e_Å": -0.19}, {"state": "the path's end", "is": "a minimum", "energy_eV": -0.7, "lengths_Å": {"Cl107–Hf59": 2.3, "B105–F48": 1.32, "B105–Cl107": 3.89, "F48–Hf59": 3.65}, "bonded_neighbours_Å": {"F48": "B105 1.32", "Hf59": "F14 2.01, F25 2.03, F28 2.05, F40 2.07, F46 2.12, Cl107 2.30", "B105": "F48 1.32, Cl106 1.73, Cl108 1.74", "Cl107": "Hf59 2.30"}, "bader_charges_e": {"F48": -0.85, "Hf59": 2.82, "B105": 2.27, "Cl107": -0.58}, "gap_eV": {"r²SCAN+rVV10": 4.64, "HSE06-D3(BJ)": 5.82}, "dipole_e_Å": -0.22}, {"state": "the surface after the step", "is": "a minimum", "lengths_Å": {"Cl107–Hf59": 2.3}, "bonded_neighbours_Å": {"Hf59": "F14 2.01, F25 2.02, F28 2.05, F40 2.06, F46 2.12, Cl107 2.30", "Cl107": "Hf59 2.30"}, "bader_charges_e": {"Hf59": 2.82, "Cl107": -0.58}, "gap_eV": {"r²SCAN+rVV10": 5.23, "HSE06-D3(BJ)": 6.49}, "band_edges_from_the_vacuum_eV": {"r²SCAN+rVV10": {"highest_filled": -8.92, "lowest_empty": -3.69}, "HSE06-D3(BJ)": {"highest_filled": -9.73, "lowest_empty": -3.23}}, "dipole_e_Å": -0.23}, {"state": "the leaving gas", "is": "a molecule of BCl₂F", "lengths_Å": {"B105–F48": 1.31}, "stiff_vibrations_per_cm": [1322], "bonded_neighbours_Å": {"F48": "B105 1.31", "B105": "F48 1.31, Cl108 1.74, Cl106 1.74"}, "bader_charges_e": {"F48": -0.84, "B105": 2.27}, "homo_lumo_gap_eV": {"r²SCAN+rVV10": 6.59, "HSE06-D3(BJ)": 7.53}}]}, "structures": {"about": "Positions in Å of the reacting groups and the atoms that hold them, with the vacuum along +z. The minima and saddles are r²SCAN+rVV10's. The slab is periodic in its plane, so two bonded atoms may be printed a cell apart.", "the path's start": "F14 -1.81 12.49 15.33; F25 -4.42 9.54 15.64; F28 -4.68 12.62 15.08; F40 -1.74 9.99 16.16; F46 -2.98 10.32 13.88; F48 -3.59 11.52 17.59; Hf59 -3.34 11.24 15.75; B105 -5.41 13.59 18.45; Cl106 -4.52 14.73 17.48; Cl107 -6.66 12.63 17.73; Cl108 -5.07 13.45 20.15", "saddle 1": "F14 -1.86 12.43 15.22; F25 -4.37 9.46 15.68; F28 -4.62 12.69 15.06; F40 -1.78 9.97 16.16; F46 -3.05 10.40 13.94; F48 -2.86 11.96 17.59; Hf59 -3.39 11.24 15.84; B105 -4.51 12.62 18.52; Cl106 -4.55 14.26 17.94; Cl107 -5.51 11.39 17.58; Cl108 -4.14 12.22 20.17", "saddle 2": "F14 -1.79 12.38 15.22; F25 -4.43 9.53 15.63; F28 -4.72 12.54 15.08; F40 -1.74 9.99 16.19; F46 -3.02 10.39 13.96; F48 -3.20 13.12 17.11; Hf59 -3.35 11.24 15.84; B105 -2.95 12.76 18.46; Cl106 -3.85 13.67 19.65; Cl107 -4.00 10.84 18.18; Cl108 -1.26 12.32 18.73", "the path's end": "F14 -1.82 12.48 15.33; F25 -4.42 9.53 15.63; F28 -4.68 12.63 15.08; F40 -1.75 9.99 16.15; F46 -3.00 10.34 13.89; F48 -3.79 14.69 16.93; Hf59 -3.35 11.25 15.78; B105 -3.07 15.38 17.79; Cl106 -3.64 16.90 18.39; Cl107 -3.76 11.56 18.03; Cl108 -1.56 14.70 18.35", "the deeper bound state": "F13 3.58 -0.47 15.32; F14 9.97 0.69 15.32; F25 7.37 -2.23 15.65; F28 7.15 0.89 15.07; F40 10.03 -1.80 16.15; F46 8.80 -1.45 13.90; F48 5.13 0.24 16.84; Hf53 3.73 -2.58 14.59; Hf59 8.45 -0.53 15.79; B105 3.94 -0.35 16.71; Cl106 4.27 -2.36 17.07; Cl107 8.16 -0.10 18.03; Cl108 2.58 0.23 17.70"}, "notes_on_the_results": {"doubts": ["DFT also converged a saddle 0.39 eV lower, on a proposed path that it didn't follow. That may belong to only a part of the step or lead to a poorer product, or the barrier may be that much lower.", "In the adsorbed complex, from which the barrier counts, the gas is bonded to F25 and Hf53 and not to the reacting site. In r²SCAN+rVV10 0.33 eV of that value is its move from there to the path's start."]}, "run_times": ["search for a molecule's low forms with the learned potential OrbMol-v2, 2 runs (4 atoms): 10 to 11 s each on 8 vCPUs (AMD EPYC).", "search for the step's paths with the learned potential PET-MAD and D3(BJ) (108 atoms): 5,419 s on 16 vCPUs (AMD EPYC).", "r²SCAN+rVV10 relaxation, with the learned potential PET-MAD choosing the steps, 15 runs (104 to 108 atoms): 48 to 131 s each on 16 vCPUs (AMD EPYC, AMD EPYC 9755, Intel Xeon, Intel Xeon 6975P-C).", "r²SCAN+rVV10 single point, with a search for lower electronic states, 20 runs (104 to 108 atoms): 94 to 396 s each on 16 vCPUs (AMD EPYC, AMD EPYC 9755, Intel Xeon, Intel Xeon 6975P-C).", "r²SCAN+rVV10 relaxation of a molecule in the DFT code, with the learned potential PET-MAD choosing the steps, 3 runs (4 atoms): 17 to 23 s each on 8 vCPUs (AMD EPYC).", "r²SCAN+rVV10 single point of a molecule in the DFT code, with a search for lower electronic states, 5 runs (4 atoms): 17 to 38 s each on 8 vCPUs (AMD EPYC).", "r²SCAN+rVV10 search for saddles and their ends in the DFT code, with the learned potential PET-MAD choosing the steps, 2 runs (108 atoms): 756 to 1,520 s each on 16 vCPUs (AMD EPYC).", "rev-vdW-DF2 single point of a molecule in the DFT code, with a search for lower electronic states, 4 runs (4 atoms): 12 to 36 s each on 8 vCPUs (AMD EPYC).", "RPBE single point of a molecule in the DFT code, with a search for lower electronic states, 4 runs (4 atoms): 7 to 18 s each on 8 vCPUs (AMD EPYC).", "HSE06-D3(BJ) single point of a molecule in the DFT code, with a search for lower electronic states, 4 runs (4 atoms): 13 to 36 s each on 8 vCPUs (AMD EPYC).", "ωB97M-V single point of a molecule in the DFT code, with a search for lower electronic states, 4 runs (4 atoms): 33 to 93 s each on 8 vCPUs (AMD EPYC).", "rev-vdW-DF2 single point, with a search for lower electronic states, 4 runs (104 to 108 atoms): 69 to 167 s each on 16 vCPUs (AMD EPYC, AMD EPYC 9755, Intel Xeon).", "RPBE single point, with a search for lower electronic states, 4 runs (104 to 108 atoms): 43 to 126 s each on 16 vCPUs (AMD EPYC, AMD EPYC 9755, Intel Xeon).", "HSE06-D3(BJ) single point, with a search for lower electronic states (104 atoms): 17 s on one H200.", "ωB97M-V single point, with a search for lower electronic states (104 atoms): 42 s on one H200.", "rev-vdW-DF2 single points on 5 structures in the DFT code, with a search for lower electronic states (108 atoms): 412 s on 16 vCPUs (Intel Xeon).", "RPBE single points on 5 structures in the DFT code, with a search for lower electronic states (108 atoms): 358 s on 16 vCPUs (Intel Xeon).", "HSE06-D3(BJ) single points on 5 structures in the DFT code, with a search for lower electronic states (108 atoms): 141 s on one H100.", "ωB97M-V single points on 5 structures in the DFT code, with a search for lower electronic states (108 atoms): 261 s on one H100.", "r²SCAN+rVV10 force constants by finite differences in the DFT code, 6 runs (104 to 108 atoms): 546 to 1,607 s each on 16 vCPUs (AMD EPYC, Intel Xeon).", "r²SCAN+rVV10 force constants by finite differences in the DFT code, 2 runs (4 atoms): 57 to 81 s each on 8 vCPUs (AMD EPYC).", "search for bound states with the learned potential PET-MAD and D3(BJ) (108 atoms): 227 s on 16 vCPUs (Intel Xeon).", "HSE06-D3(BJ) single point, with a search for lower electronic states, 3 runs (104 to 108 atoms): 23 to 24 s each on one H100.", "ωB97M-V single point, with a search for lower electronic states, 3 runs (104 to 108 atoms): 55 to 65 s each on one H100.", "search for low forms with the learned potential PET-MAD and D3(BJ), 3 runs (99 to 104 atoms): 756 to 4,129 s each on 16 vCPUs (AMD EPYC).", "search for low forms with the learned potential PET-MAD and D3(BJ) (104 atoms): 1,740 s on 32 vCPUs (AMD EPYC).", "r²SCAN+rVV10 relaxation of a molecule in the DFT code, with the learned potential OrbMol-v2 choosing the steps, 2 runs (4 atoms): 14 to 22 s each on 16 vCPUs (AMD EPYC)."]}